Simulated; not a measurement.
{"formula": "La5Si2Te", "space_group": "I4/mcm", "property": "Bader charges", "method": {"name": "r²SCAN, with Bader's analysis of the density", "program": "our DFT code", "known_error": "In our tests on over 100 crystals, our DFT code's and VASP's mean charges of an element differed by 0.01 e in the median, and by about 0.3 e at most, in perchlorates, where our DFT code's match a calculation with all the electrons."}, "notes": ["Sites are numbered by element in the order of the structure's list, and are given only where an element's atoms differ by 0.05 e or more.", "A Bader charge is not an oxidation state: in a salt it's usually smaller, and in an alloy it also counts how the atoms share the space.", "Our own script averages the atoms' charges, and gives any maximum of the density on a bond between two like atoms of a non-metal or metalloid to those atoms.", "Electrons between the atoms, as in an electride, count as an atom's unless the density has a maximum there.", "The values leave out spin–orbit coupling.", "The remaining notes are on the crystal's structure and ground state.", "r²SCAN can give a metal moments that are too large, or that the real one lacks, and can choose the wrong order."], "caution": "The crystal's structure or ground state is in some doubt; see the notes after the results.", "structure": {"cell": {"a": 8.098, "c": 14.737}, "sites": [["La", "4c", 0, 0, 0], ["La", "16l", 0.1698, 0.6698, 0.1373], ["Si", "8h", 0.3817, 0.8817, 0], ["Te", "4a", 0, 0, 0.25]], "relaxed_in": "r²SCAN", "starting_structure": "a calculated one from the Alexandria database"}, "values": {"mean_charges_e": {"La": 1.0, "Si": -1.71, "Te": -1.57}, "charges_of_unlike_sites_e": {"La1": 0.92, "La2": 1.02}, "mean_basin_volumes_Å3": {"La": 28.2, "Si": 29.9, "Te": 40.9}}, "ground_state": {"method": "r²SCAN", "program": "our DFT code", "energy_above_hull_meV_per_atom": 42, "magnetic_order": "ferromagnetic"}, "notes_on_the_results": {"notes": ["The remaining notes are on the crystal's structure and ground state.", "Started from a learned potential's guess instead, DFT relaxes the crystal into another form, with space group I4/mcm and 30.65 Å³ per atom, which is 8 meV per atom lower, and which the energy above the hull doesn't count."]}, "run_times": {"this_property": ["Our DFT code, r²SCAN single point with Bader charges (16 atoms, 200 k-points, spin-polarised): 1.8 min on 16 vCPUs (Intel Xeon)."]}}